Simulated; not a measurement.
{"formula": "AlTaO4", "space_group": "C2/m", "property": "spin–orbit splittings at the band edges", "method": {"name": "r²SCAN with spin–orbit coupling", "program": "dft", "known_error": "In our tests on 11 semiconductors with no atom heavier than tellurium, r²SCAN's split-off energies were typically 5% under the measured ones (in Carrier and Wei, arXiv:cond-mat/0403409), while its gaps are usually too narrow, and its spin splittings have had only one test against measurement (Sakano et al., arXiv:1205.3005)."}, "notes": ["The bands, and so the gap, were made self-consistent with spin–orbit coupling, with no atom moved.", "The crystal has an inversion, which with time reversal keeps every level twofold, so no band's spins are split.", "Coordinates of k are in the reciprocal axes of the conventional cell.", "The remaining notes are on the crystal's structure and ground state.", "A real form can lie above another if it is made at high pressure or temperature. DFT can also misrank two forms, as r²SCAN puts rutile above anatase, and hcp Co above bcc.", "In a wide-gap oxide of Ti, V, Nb, Ta, Mo or W, the gap in r²SCAN is typically 0 to 15% below the measured edge of absorption, by our tests."], "structure": {"cell": {"a": 12.13, "b": 3.778, "c": 6.457, "beta": 107.69}, "sites": [["Al", "4i", 0.201, 0, 0.3208], ["Ta", "4i", 0.1057, 0, 0.7335], ["O", "4i", 0.0576, 0, 0.3646], ["O", "4i", 0.1414, 0, 0.0261], ["O", "4i", 0.2623, 0, 0.642], ["O", "4i", 0.3585, 0, 0.2975]], "relaxed_in": "r²SCAN", "starting_structure": "a measured one from the Crystallography Open Database"}, "values": {"r²SCAN_gap_without_the_coupling_eV": 4.67, "r²SCAN_gap_with_the_coupling_eV": 4.66, "valence_top_at": "near k = (0.99, 0.41, −0.5)", "conduction_bottom_at": "zone-boundary point k = (0, 0, 0.5)", "valence_spin_splitting_meV": 0, "valence_spin_splitting_coefficient_α_eV_Å": 0, "conduction_spin_splitting_meV": 0, "conduction_spin_splitting_coefficient_α_eV_Å": 0}, "ground_state": {"method": "r²SCAN", "program": "dft", "energy_above_hull_meV_per_atom": 7, "magnetic_order": "none"}, "notes_on_the_results": {"notes": ["Without the coupling, neither edge is a threefold level that lies clear of the other bands, so no split-off energy is given.", "The remaining notes are on the crystal's structure and ground state.", "The crystal lies 7 meV per atom above another structure of this formula, a measured one (COD 9004254) in space group Pbcn."]}, "run_times": {"this_property": ["r²SCAN+SOC single point with band energies (12 atoms, 72 k-points, with a search for the band edges): 3.5 min on 16 vCPUs (Intel Xeon)."]}}